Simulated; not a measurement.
{"formula": "Sr2Ge2S5", "space_group": "P2_1/c", "property": "relaxed structure and formation energy", "method": {"name": "r²SCAN", "program": "dft", "known_error": "On compounds other than oxides and halides in our tests, it missed measured formation enthalpies by 0.06 eV per atom and volumes by 1.6% on average. Its competing phases and elements may have used any of our builds. Put on one zero, their energies agreed within 0.13 meV per atom in nine of ten, but about one magnetic run in fifty ended in another state."}, "notes": ["A learned potential took the relaxation's first steps, and DFT finished it. No distortion of lower symmetry was looked for, except any that an order of spins or orbitals brings, so the crystal may be unstable against one.", "The hull is built from a list of measured and predicted phases of these elements, in the same method. Most of those were relaxed by a learned potential and then loosely by DFT, which in a few left the potential's cell as it was.", "A label such as Sr1 counts that element's sites, in the structure's order.", "Our list of phases has no other structure of this formula, so none was compared.", "The gap in r²SCAN is typically 20 to 30% too narrow, by our tests."], "structure": {"cell": {"a": 8.154, "b": 11.908, "c": 11.674, "beta": 130.03}, "sites": [["Sr", "4e", 0.0016, 0.1642, 0.4575], ["Sr", "4e", 0.4781, 0.6974, 0.5269], ["Ge", "4e", 0.1528, 0.0521, 0.16], ["Ge", "4e", 0.4812, 0.018, 0.6884], ["S", "4e", 0.0541, 0.2018, 0.2112], ["S", "4e", 0.0903, 0.0882, 0.9401], ["S", "4e", 0.2554, 0.5557, 0.9655], ["S", "4e", 0.3328, 0.512, 0.2916], ["S", "4e", 0.4907, 0.7054, 0.7985]], "relaxed_in": "r²SCAN", "before_relaxation": {"source": "a guess, made by putting other elements into another crystal's structure, and relaxing or resizing it with learned potentials", "space_group": "P2_1/c", "cell": {"a": 8.194, "b": 11.876, "c": 11.679, "beta": 130.17}, "sites": [["Sr", "4e", 0.0025, 0.1634, 0.4574], ["Sr", "4e", 0.4788, 0.6994, 0.5279], ["Ge", "4e", 0.1536, 0.0532, 0.1586], ["Ge", "4e", 0.4807, 0.0166, 0.6899], ["S", "4e", 0.0561, 0.202, 0.2119], ["S", "4e", 0.0858, 0.0888, 0.9369], ["S", "4e", 0.255, 0.5569, 0.9667], ["S", "4e", 0.3329, 0.5125, 0.2931], ["S", "4e", 0.4944, 0.7047, 0.8003]]}}, "values": {"formation_energy_eV_per_atom": -1.353, "energy_above_hull_meV_per_atom": 0, "cohesive_energy_eV_per_atom": 4.26, "band_gap_eV": 2.48, "gap_is_direct": true, "least_direct_gap_eV": 2.48, "density_g_per_cm3": 3.68, "volume_Å3_per_atom": 24.11, "magnetic_order": "none", "dimensions_of_bonding": 3, "is_polar": false, "nearest_neighbours_Å": {"Ge–S": 2.18, "Sr–S": 2.97}, "neighbours": {"Sr1": "9 S at 3.00 to 3.65 Å and 1 Ge at 3.47 Å", "Sr2": "8 S at 2.97 to 3.53 Å", "Ge1": "3 S (1 at 2.19, 1 at 2.26 and 1 at 2.31 Å) and 1 Ge at 2.44 Å [GeS₃, with angles of 94, 107 and 113°]", "Ge2": "3 S (1 at 2.18, 1 at 2.22 and 1 at 2.24 Å) and 1 Ge at 2.44 Å [GeS₃, with angles of 101, 104 and 117°]", "S1 and S5": "1 Ge at 2.19 to 2.24 Å and 4 Sr at 2.97 to 3.47 Å", "S2": "2 Ge at 2.26 and 2.31 Å (86° apart) and 2 Sr at 3.07 and 3.53 Å", "S3": "1 Ge at 2.18 Å and 3 Sr (1 at 3.05, 1 at 3.28 and 1 at 3.30 Å)", "S4": "1 Ge at 2.22 Å and 4 Sr (3 at 2.98 to 3.10 and 1 at 3.65 Å)"}, "lowest_mixture_of_other_formulas": [{"formula": "Sr2GeS4", "space_group": "Ama2", "share_of_atoms": 0.778, "formation_energy_eV_per_atom": -1.637, "structure_is_by_analogy": true}, {"formula": "GeS2", "space_group": "P2_1/c", "share_of_atoms": 0.167, "formation_energy_eV_per_atom": -0.402, "structure_is_from": "the Materials Project"}, {"formula": "Ge", "share_of_atoms": 0.056}], "energy_above_that_mixture_meV_per_atom": -13}, "notes_on_the_results": {"notes": ["Through its 9 S, Sr1 shares faces with 5 Sr and 1 Ge, edges with 2 Ge, and corners with 7 Sr and 3 Ge. Through its 8 S, Sr2 shares faces with 4 Sr, edges with 1 Sr and 1 Ge, and corners with 7 Sr and 7 Ge. Through its 3 S, Ge1 shares edges with 1 Sr and 1 Ge, and corners with 6 Sr. Through its 3 S, Ge2 shares a face with 1 Sr, edges with 2 Sr, and corners with 4 Sr.", "The formation energy is relative to fcc Sr (ferromagnetic in r²SCAN, unlike the real metal; the moments lower that metal by about 8 meV per Sr atom), diamond Ge and orthorhombic S₈.", "The relaxed crystal is itself among the listed phases, one built by analogy with a form of Sr₂Ge₂Se₅.", "No moments survive from a start with parallel spins.", "The band gap is direct, at the zone-boundary point k = (0.5, 0, 0). Here k is in the reciprocal axes of the conventional cell."]}, "run_times": {"relaxation_and_ground_state": ["The learned potential PET-MAD, first guess at the structure, which DFT may not use (36 atoms): 15 s on 4 vCPUs (AMD EPYC).", "r²SCAN single point, 2 runs (36 atoms): 18 s (12 k-points, spin-polarised) and 23 s (48 k-points) on 16 vCPUs (AMD EPYC).", "r²SCAN relaxation (36 atoms, 12 k-points, 8 steps): 25 s on 16 vCPUs (AMD EPYC).", "r²SCAN single point with band energies, 3 runs (36 atoms, 12 k-points): from 33 s (bands at 39 k-points) to 45 s (bands at 54 k-points) on 16 vCPUs (AMD EPYC), summing to 1.9 min.", "Together these used 49 vCPU-minutes."]}}